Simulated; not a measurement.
{"formula": "Cu2MgSiS4", "space_group": "Pmn2_1", "property": "point defect", "of": {"defect": "Cu vacancy"}, "method": {"name": "DD-RSH-CAM supercell at one k-point, with the atoms held where r²SCAN left them after a search in PBEsol, and corrected for its size", "program": "VASP 6.6.1, with our DFT code for the band gap and the permittivities, and pydefect 0.10.1 for the correction", "known_error": "This sort of defect wasn't checked systematically, but donors' levels deeper than 0.1 eV were 0.4 eV from measured ones on average, and anion vacancies' 0.2 eV."}, "notes": ["Charges from +1 to −1 were calculated, in a supercell of 64 atoms whose images lie 11.7 Å apart. There, at one mean-value k-point, away from Γ, VASP relaxed six defect structures with PBEsol, and then, with r²SCAN, the best at each charge that the defect held. A relaxation stops, often at its first step in the second functional, once it is predicted to gain under 4 meV more in the first or 8 meV in the second, and that gain is counted. One that runs out of steps may have up to 50 meV left. The size correction (after Kumagai and Oba) uses a static permittivity of 7.8 to 8.3 by axis.", "A shallow level's depth isn't the hybrid's own, since the model takes its mass and permittivity from the study in r²SCAN.", "The remaining notes are on the crystal's structure and ground state.", "r²SCAN puts Cu's and Ag's filled d levels too high, so such a compound's gap is typically 0.6 to 1.1 eV too narrow, and can close."], "caution": "Some of these results are doubtful; see the notes after them.", "values": {"host_band_gap_eV": 3.83, "stable_charges": [0, -1], "transition_levels": [{"charges": "0/-1", "above_valence_band_eV": 0.21, "below_conduction_band_eV": 3.62, "kind": "shallow acceptor"}]}, "structure": {"cell": {"a": 7.543, "b": 6.406, "c": 6.17}, "sites": [["Cu", "4b", 0.2479, 0.1766, 0], ["Mg", "2a", 0, 0.3439, 0.4897], ["Si", "2a", 0, 0.678, 0.9919], ["S", "2a", 0, 0.3587, 0.889], ["S", "2a", 0, 0.6953, 0.3389], ["S", "4b", 0.2284, 0.8379, 0.8691]], "relaxed_in": "r²SCAN", "starting_structure": "a measured one from the Crystallography Open Database"}, "ground_state": {"method": "r²SCAN", "program": "our DFT code", "energy_above_hull_meV_per_atom": 2, "magnetic_order": "none"}, "notes_on_the_results": {"notes": ["VASP then ran DD-RSH-CAM on two of the defect's structures and on the perfect cell, with the atoms held. Those are the states that were stable in r²SCAN or might become so, and the hybrid hasn't tested any other charge. The valence-band top is the perfect cell's highest level, moved by r²SCAN's step from its k-point to the true top, and the gap of 3.8 eV is DD-RSH-CAM's by our DFT code. DD-RSH-CAM's share of exact exchange falls from 100% at short range to 17% at long range, which is the inverse of the crystal's electronic permittivity, and is half way between at 0.4 Å. In our tests DD-RSH-CAM gives Cu₂O its measured gap, but makes those of CuCl, CuBr and CuI 0.5 to 0.8 eV too wide.", "As the Fermi level rises through the gap, the defect's charge goes from 0 to −1. (0/−1) is shallow: no deeper state of its hole was found, and a hydrogen-like model with a calculated band mass of 0.98 free-electron masses binds it by roughly 0.21 eV. No positive state was found to be stable in the gap.", "Counting from the valence-band top, the study from r²SCAN's energies, in HSE06's gap of 3.1 eV, has (0/−1) shallow, about 0.21 eV from the valence-band top by a hydrogen-like model.", "At a charge of −1, its 4 nearest S (at first 2.29 to 2.32 Å away) move about 0.05 Å inwards.", "In DD-RSH-CAM some of the charge is in a band at a charge of 0, so that state is left out.", "These further numbers aren't settled. A state at a charge of 0 isn't counted, since some of the charge is in a band. If it is counted, then by DD-RSH-CAM's own states, at 0 and −1, (0/−1) lies 0.37 eV above the valence-band top. The energy of so spread a hole depends on the cell. At its one k-point, the perfect crystal's highest filled level lies 0.12 eV below the valence-band top, and the hole gains up to 0.28 eV by exchange with itself."]}, "run_times": {"this_property": ["Our DFT code, r²SCAN DFPT permittivity and Born charges with their ground state (16 atoms, 54 k-points, further k-points of its own for the field's response): 2.8 min on 4 vCPUs (Intel Xeon 6975P-C).", "Our DFT code, RPA@r²SCAN dielectric matrix at one q-point with its ground state (16 atoms, 2 k-points, 1,244 empty bands, 150 eV screening cutoff): 35 s on 16 vCPUs (AMD EPYC).", "Our DFT code, DD-RSH-CAM single point (16 atoms, 36 k-points): 1.8 min on 16 vCPUs (AMD EPYC).", "Our DFT code, DD-RSH-CAM's screened stand-in single point with band energies (16 atoms, 36 k-points, bands at 3 k-points): 2.3 min on 16 vCPUs (AMD EPYC).", "Our DFT code, r²SCAN single point (16 atoms, 36 k-points): 9 s on 4 vCPUs (AMD EPYC).", "Our DFT code, HSE06 single point with band energies (16 atoms, 36 k-points, bands at 3 k-points): 84 s on 16 vCPUs (AMD EPYC).", "Our DFT code, r²SCAN single point with band energies (16 atoms, 64 k-points, bands at 4 k-points): 11 s on 4 vCPUs (AMD EPYC).", "Our DFT code, r²SCAN DFPT Γ-point phonons, permittivity and Born charges with their ground state (16 atoms, 54 k-points, further k-points of its own for the field's response): 63 s on 16 vCPUs (AMD EPYC).", "pydefect, finite-size charge corrections, 6 runs: 2 s each on 4 vCPUs, summing to 12 s.", "Its runs, timed or not, include those on the perfect crystal, and the semilocal search for the defect's structures."]}}